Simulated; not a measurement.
{"step": "SiH2I2* → SiH2I* + I*", "covered_by": "CH2CHCH2*, 3 in the cell, or 2.9 a nm²", "face": "δ-Ni₂Si(100)", "about": "Part of a network of reactions for the thermal atomic layer deposition of Ni2Si on itself. The slab was cut from the crystal at rev-vdW-DF2's lattice (a = 5.016, b = 3.715, c = 7.040 Å), and is 6.9 Å thick, with its lowest 44% of atoms held and Ni outermost. In rev-vdW-DF2 it had the lowest surface energy, by only 1 to 3%, of 57 endings of 9 low-index faces that aren't polar, each in its smallest cell, at chemical potentials midway between those of the film's equilibria with its two neighbouring solids. In rev-vdW-DF2's tests of this slab with Cl, CO and an adatom, a finer k-mesh than the energies' moved an energy of adsorption by up to 0.007 eV (0.5%), a wider cell (where the site was the same) by 0.009 eV (0.7%), and more held layers by 0.07 eV (5.0%), where the percentages are of those energies' mean size. The film is taken to be this form of the crystal, though it may grow in another, or be amorphous.", "method": "Plane-wave PAW DFT in our DFT code. rev-vdW-DF2 made the structures and vibrations, from starts that learned potentials proposed, and r²SCAN+rVV10, optB88-vdW and RPBE are single points on those structures. optB88-vdW is close kin to rev-vdW-DF2, so their agreement shows little. RPBE has no dispersion, so it binds large fragments too weakly, to the slab and to each other. A star marks what is adsorbed. Energies are electronic, with no zero-point energy unless they say so. PET-MAD ran with D3 dispersion. The slab is Ni48Si24, with its lowest 32 atoms held, in a cell of 1.05 nm² by 25 Å, with a dipole correction. Its k-mesh is 2×2 shifted for structures and 3×3 for energies, which are extrapolated from a Gaussian smearing of 0.2 eV. Each energy had a search for lower electronic states. rev-vdW-DF2's also tested for a magnet, and the other methods have spin only where it found one. In a bond or a structure the slab's atoms are marked (s) and the layer's (l), and z is from the slab's highest atom under the layer alone. Atoms count as bonded within 1.22 times the sum of their covalent radii plus 0.1 Å, and hollows of different stacking aren't told apart. Wavenumbers are with the slab held still, so by the reduced mass the stretch of a bond to one of its atoms is too low, by up to about half where that atom is much the lighter. The layer is held still too, so the stretch of a heavy atom's bond to one of its light atoms can be several times too low. The layer's copies are spectators, and whatever the equation names is added to them. Every structure has that same count, which stay whole on the slab but are arranged anew, and its energy is taken against the layer alone, as its own search arranged it, which needn't be the lowest way. What is added can squeeze the spectators into the rest of a small cell, which can cost more than on a wide face at this coverage. Only a metal atom that is added, bare or in a complex, may bond to spectators, and not if one of its ligands is their like. Any other bond to one counts as another species, and so as another step. Whether such a layer would form, or last at a process's temperature, isn't tested here. Each reactant and product is at its lowest found, in a cell of its own with the whole layer. But SiH2I2* was sought by landing the free molecule, so a lower form may lie behind a barrier. A path may pass through such a form, and the values still count from the given one.", "the_layer_alone_in_rev-vdW-DF2": {"copies_by_their_bonds": {"C to 1 Ni (×3)": 3}}, "search": "The learned potential PET-MAD began 18 scans and 40 guesses with the bonds half made, tried tops in 64 further arrangements of the spectators, and refined the lowest. DFT tried 3 of its lowest paths, and a lower one may exist. Moves between sites, of the spectators too, are taken to be faster than the step.", "known_errors": ["Against 15 barriers of small molecules on Ru, Rh, Ir and NiAl, derived from measurements (three are those of functionals that match molecular beams, one of them RPBE), the mean absolute error was 0.41 eV (46% of the mean size) in rev-vdW-DF2, 0.50 (55%) in r²SCAN+rVV10, 0.35 (39%) in optB88-vdW and 0.16 (18%) in RPBE. On average rev-vdW-DF2 put the 7 from the gas 0.56 eV (77%) too low, the 5 splittings on the surface 0.29 eV (31%) too low and the 3 recombinations 0.28 eV (22%) too high. In rev-vdW-DF2, 29 differences between them of over 0.2 eV (0.87 on average) were 58% off, and 86% had the right sign. So rev-vdW-DF2 missed our pass mark (0.2 eV and 25%, with differences under 50% off and 85% right in sign). RPBE met it. Trends between faces are barely tested. No measured case had a halogen, a precursor or a large ligand, or was on Mo or a silicide.", "That check is of clean faces. Among spectators only two values were checked, water's binding among O on Ru and CO's barrier to burning among O on Rh (with 0.44 of a layer, against the measured 0.5), and the mean absolute error was 0.18 eV (20% of the mean size) in rev-vdW-DF2, 0.33 (37%) in r²SCAN+rVV10, 0.18 (21%) in optB88-vdW and 0.27 (30%) in RPBE. These are too few for a pass.", "A lower arrangement may exist. A fragment that is no step's reactant has seldom had such a start.", "Of 161 random states and tops on covered faces, a search twice as long from another seed found one lower by over 0.1 eV for 29 (18%), by 1.12 eV at most, and only a higher one for 25. It found one for 1 of the 2 that had none.", "In 14 random cases with no spin in the narrower cells, VASP's r²SCAN+rVV10 gave the saddles' heights over their two ends within 0.008 eV of this program's on average (1.0% of their mean size), and 0.04 eV at worst."], "outcome": "The top is a saddle that was converged on DFT's forces, with a negative curvature along its mode. DFT relaxations from its two sides gave the structures before and after it. Those could stop at 0.05 eV/Å, so either may be a shelf and no true minimum.", "top_above_the_reactants_eV": {"covered": {"rev-vdW-DF2": 0.88, "r²SCAN+rVV10": 0.84, "optB88-vdW": 0.97, "RPBE": 1.27, "range": "0.43 eV, 43% of their mean size (0.13 eV without RPBE)"}, "clean": {"rev-vdW-DF2": 0.3, "r²SCAN+rVV10": 0.34, "optB88-vdW": 0.27, "RPBE": 0.26}}, "top_above_the_free_molecule_eV": {"covered": {"rev-vdW-DF2": -0.52, "r²SCAN+rVV10": -0.79, "optB88-vdW": -0.41, "RPBE": 1.23, "range": "2.02 eV, 274% of their mean size (0.38 eV without RPBE)", "signs": "differ, but only by RPBE's"}, "clean": {"rev-vdW-DF2": -2.34, "r²SCAN+rVV10": -2.51, "optB88-vdW": -2.25, "RPBE": -1.08}}, "top_above_the_products_eV": {"covered": {"rev-vdW-DF2": 1.5, "r²SCAN+rVV10": 1.4, "optB88-vdW": 1.64, "RPBE": 1.4, "range": "0.24 eV, 16% of their mean size (0.24 eV without RPBE)"}, "clean": {"rev-vdW-DF2": 1.3, "r²SCAN+rVV10": 1.58, "optB88-vdW": 1.15, "RPBE": 1.29}}, "reaction_energy_eV": {"covered": {"rev-vdW-DF2": -0.62, "r²SCAN+rVV10": -0.56, "optB88-vdW": -0.66, "RPBE": -0.13, "range": "0.53 eV, 108% of their mean size (0.10 eV without RPBE)", "signs": "agree"}}, "rise_of_the_top_from_the_clean_face_eV": {"rev-vdW-DF2": 1.82, "r²SCAN+rVV10": 1.72, "optB88-vdW": 1.84, "RPBE": 2.31, "range": "0.59 eV, 31% of their mean size (0.12 eV without RPBE)", "signs": "agree"}, "entrance": "PET-MAD pressed the molecule through the layer onto the slab and lifted it off in several ways, and DFT relaxed only the highest point of the lowest one or two, with the height of its centre held and springs that keep its bonds from stretching far, which can raise it. A point whose layer then moved by over 0.8 Å is passed over, so the easiest way in may be lower. It lay 5.3 Å from the slab, and at -0.30 eV against the free molecule in rev-vdW-DF2. So no clear barrier over the gas was seen, but the potential may hide one further in. The layer moved by up to 0.3 Å in that relaxation, so a point further in may lie higher.", "rates": {"about": "By transition-state theory, at kT/h over the highest in free energy of the top and the two sides, with no tunnelling, diffusion or count of equivalent paths. Where two fragments meet, a constant is per site, and is to be multiplied by both coverages. The adsorbate's atoms vibrate harmonically on a rigid slab, with imaginary modes and those under 50 cm⁻¹ raised to that, which understates the entropy of what is loosely bound. They leave out the layer's own vibrations and the entropy of its arrangements.", "°C": [200, 300, 400], "forward": {"rev-vdW-DF2_zero_point_change_to_the_top_eV": 0.03, "rev-vdW-DF2_prefactor_over_the_top_at_300_°C_per_s": "1.8e+12", "log10_rate_constant_per_s": {"rev-vdW-DF2": [2.5, 4.2, 5.4], "r²SCAN+rVV10": [3.0, 4.6, 5.7], "optB88-vdW": [1.6, 3.5, 4.7], "RPBE": [-1.6, 0.8, 2.5], "range": [4.6, 3.8, 3.2], "range_without_RPBE": [1.4, 1.1, 1.0]}}, "backward": {"rev-vdW-DF2_zero_point_change_to_the_top_eV": -0.03, "rev-vdW-DF2_prefactor_over_the_top_at_300_°C_per_s": "9.8e+11", "log10_rate_constant_per_s": {"rev-vdW-DF2": [-3.7, -1.0, 0.9], "r²SCAN+rVV10": [-2.6, -0.1, 1.7], "optB88-vdW": [-5.1, -2.2, -0.1], "RPBE": [-2.6, -0.1, 1.7], "range": [2.5, 2.1, 1.8], "range_without_RPBE": [2.5, 2.1, 1.8]}}, "from_the_gas": {"about": "Of an ideal gas that is trapped at every collision, and then either leaves or takes this step, on 15 sites a nm². It assumes a free way to where the path begins, which may be a ready hole in the layer, so the real chance may be orders of magnitude lower.", "collisions_per_site_and_s_at_10_Pa": [4800.0, 4400.0, 4000.0], "log10_chance_per_collision_if_the_way_in_is_free": {"rev-vdW-DF2": [-0.3, -1.0, -1.5], "r²SCAN+rVV10": [0.0, 0.0, -0.1], "optB88-vdW": [-1.2, -1.9, -2.3], "RPBE": [-18.7, -16.3, -14.6], "range": [18.7, 16.3, 14.5], "range_without_RPBE": [1.2, 1.9, 2.2]}}}, "in_rev-vdW-DF2": {"apart": {"SiH2I2*": "Si to 2 Ni; H to 1 Ni (×2); I to 1 Ni", "I*": "I to 2 Ni", "SiH2I*": "Si to 1 Ni; I to 1 Ni"}, "along_the_path": {"before": {"eV_against_the_top_on_the_structures_mesh": -0.44, "parting_I1–Si2_Å": 2.65, "bonded": "I to 2 Ni; Si to 2 Ni; H to 1 Ni (×2)"}, "top": {"eV_against_the_top_on_the_structures_mesh": 0.0, "parting_I1–Si2_Å": 3.87, "bonded": "I to 2 Ni; Si to 2 Ni and 1 Si; H to 1 Ni (×2)"}, "after": {"eV_against_the_top_on_the_structures_mesh": -0.04, "parting_I1–Si2_Å": 3.93, "bonded": "I to 2 Ni; Si to 2 Ni and 1 Si; H to 1 Ni (×2)"}}, "at_the_top": {"bonds_to_the_slab_Å": {"I1–Ni(s)": [2.59, 2.73], "Si2–Ni(s)": [2.19, 2.25], "Si2–Si(s)": [2.56], "H3–Ni(s)": [1.67], "H4–Ni(s)": [1.67]}, "own_bonds_Å": {"Si2–H3": 1.62, "Si2–H4": 1.62, "Si2–I5": 2.48}, "bader_charge_e": -0.36, "bader_charges_e": {"I1": -0.34, "Si2": 1.43, "H3": -0.51, "H4": -0.5, "I5": -0.45}, "work_function_eV": {"the_layer_alone": 4.24, "with_it": 4.36}, "wavenumbers_cm-1": "27 43 61 70 90 107 126 259 421 481 632 977 1032 1555 1583", "to_the_nearest_spectators_Å": ["I1–H(l) 2.84", "I5–H(l) 2.95", "I1–H(l) 3.17"], "structure_Å": "I1 0.00 0.00 1.92; Si2 2.54 -2.88 1.37; H3 2.86 -1.33 1.02; H4 0.92 -2.91 1.44; I5 3.15 -3.09 3.76; Ni(s) 0.27 0.61 -0.58; Ni(s) -1.51 -1.20 -0.02; Si(s) 3.44 -4.18 -0.64; Ni(s) 3.02 -1.84 -0.56; Ni(s) 1.07 -3.74 -0.01; H(l) -0.42 2.71 1.20; H(l) 5.12 -4.63 2.19; H(l) 2.07 2.41 1.98"}}, "doubts": ["Some of these results are doubtful; see the notes after them."], "notes_on_the_results": {"doubts": ["On PET-MAD 14 of 56 starts of SiH2I2* broke up, so it may split where it reaches the slab, as most of those starts put it in a ready hole in the layer. Its state is only the lowest that stayed whole.", "In rev-vdW-DF2 2 of 5 starts of SiH2I2* on the clean face didn't stay as they were. The lowest of those became SiHI2* + H*, 0.02 eV below the given state, which may be short-lived.", "On PET-MAD 56 of 112 starts of SiH2I2* on the clean face broke up, so it may split as it lands. Its state is only the lowest that stayed whole.", "SiH2I* on the clean face has a pose 0.11 eV lower in rev-vdW-DF2 that counts as broken, though its Si–I distance is only 3.35 Å, so its energy depends on where a bond is taken to end.", "In rev-vdW-DF2 1 of 6 starts of SiH2I* on the clean face didn't stay as they were. The lowest of those became SiH2* + I*, 0.11 eV below the given state, which may be short-lived.", "On a rigid slab the saddle has no imaginary mode, so its lowest one is left out of the rates.", "In rev-vdW-DF2 the minimum just after the top is shallow, and lies about 1.46 eV above the products' own states. The way on from there wasn't followed, so the barrier may be too low."]}, "run_times": ["a search for a fragment's layers with the learned potential PET-MAD (152 atoms): 7,235 s on 16 vCPUs (AMD EPYC).", "anneals by molecular dynamics, and relaxations with a learned potential, and not DFT (96 atoms): 108 s on one shared H100.", "relaxations with a learned potential, and not DFT (96 atoms): 2 s on one shared H100.", "rev-vdW-DF2 relaxation of a slab in our DFT code, 5 runs (96 atoms): 134 to 288 s each on 16 vCPUs (AMD EPYC, Intel Xeon).", "rev-vdW-DF2 single point on a slab in our DFT code, with a search for lower electronic states, 3 runs (96 to 101 atoms): 38 to 1,045 s each on 16 vCPUs (AMD EPYC, Intel Xeon).", "a search for a fragment's poses with the learned potential PET-MAD (77 atoms): 854 s on 16 vCPUs (Intel Xeon).", "a search for a step's saddles with the learned potential PET-MAD, 2 runs (77 to 101 atoms): 779 to 1,972 s each on 16 vCPUs (AMD EPYC).", "a search for a fragment's poses among spectators with the learned potential PET-MAD (101 atoms): 1,207 s on 16 vCPUs (Intel Xeon).", "rev-vdW-DF2 search for a saddle and its ends in our DFT code, with the learned potential PET-MAD choosing the steps (101 atoms): 1,944 s on 16 vCPUs (AMD EPYC).", "r²SCAN+rVV10 single point on a slab in our DFT code, with a search for lower electronic states, 2 runs (96 to 101 atoms): 169 to 183 s each on 16 vCPUs (AMD EPYC).", "optB88-vdW single point on a slab in our DFT code, with a search for lower electronic states, 2 runs (96 to 101 atoms): 51 to 65 s each on 16 vCPUs (AMD EPYC).", "RPBE single point on a slab in our DFT code, with a search for lower electronic states, 2 runs (96 to 101 atoms): 50 to 63 s each on 16 vCPUs (AMD EPYC).", "rev-vdW-DF2 force constants of an adsorbate by finite differences in our DFT code (101 atoms): 1,129 s on 16 vCPUs (Intel Xeon)."]}